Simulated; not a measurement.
{"property": "binding of a point defect to a dislocation", "host": "InP", "host_structure": "zinc-blende", "dislocation": "perfect 60° dislocation", "burgers_vector": "1/2⟨110⟩, 4.18 Å long", "line": "⟨110⟩", "glide_plane": "{111}", "core": "In core", "form": "glide set, with a 5/7 ring and a single period (rings as seen along the line)", "defect": "C in place of P", "series": ["Substitutes for P, and its vacancy, at the perfect 60° dislocation (In core) in InP, by defect", "C in place of P at the dislocations of InP, by dislocation"], "definition": "The defect's energy in the perfect crystal less that at its best place found at the core, each over the same cell without it, so that a positive value means attraction. The defect is defined by the atoms added and removed, and may take any shape. The main value has the Fermi level at the middle of each method's own gap, and on each side the charge that HSE06 makes stable there, among those found. The cores' own bands keep their filling.", "cell": "A periodic cell of 576 atoms, 16.7 Å long along the line, has two straight dislocations of opposite sign. Each lies 20 Å from the nearest other, and the cell was strained to cancel its mean stress, except along the line. They were begun undissociated, and the cell is too small for widely split partials. The two cores are chemically unlike, and can carry opposite charges, which shifts each one's electrostatic potential. One dislocation takes the defect.", "method": "Plane-wave PAW DFT in our DFT code, at 0 K, with no vibrations or spin–orbit coupling. Every run has a cutoff of 330 eV (the middle of its fade, and below the program's default for many elements) and Gaussian smearing of 0.01 eV. r²SCAN relaxed the structures, at its own lattice. The values in HSE06 and a dielectric-dependent r²SCAN hybrid (10.3% exact exchange, which is 1/ε∞ in r²SCAN) are single points on those. Each supercell's energy follows our DFT code's search for lower electronic states, magnetic ones included. The reference is a perfect supercell of 576 atoms with the same length along the line. Forces are under 0.02 eV/Å, at the k-point (¼, ¼, ¼). Charged cells have Kumagai and Oba's correction, with r²SCAN's static permittivity (a mean of 12.7), and the two cells are aligned by the potential at the atoms farthest from the cores. A charge counts only where our own test finds its carriers bound to the defect, and not spread through the cell or along a core. A carrier that only a hybrid's own relaxation would trap is missed.", "search": "At the core the learned potential PET-MAD made 57 relaxations, from unlike sites and from random leaps. At each charge of the main search another learned potential relaxed 36 starts. DFT relaxed 22 structures: the lowest of those and some sites picked for their strain or bonding, and at other charges its own lowest and some with a bond opened. The perfect crystal was searched likewise, with 3 in DFT.", "known_errors": "This kind of calculation missed its small check against measurements. In Si, r²SCAN binds neutral O 44% and neutral B 90% more strongly than measured, and neutral Au 53% more weakly, though measurements average over sites. A weaker check of sites, mostly against images of nitride alloys, passed with 9 of 10: in eight cases in GaN, AlN and diamond (four from one experiment) r²SCAN puts the solute on the observed side of the core, as its size alone would, and in GaN it picks the dislocation that gathers more Al, but not the one that gathers more Mg. Binding energies in other hosts, and the charge levels, are unchecked. In 15 repeats, a cell with 1.8 times the atoms changed r²SCAN's binding by 0.025 eV (3%) on average, and by up to 0.08 eV (20%) for a charged dopant in GaAs. In 5, a longer line changed it by 0.016 eV (1%) on average. In 29 random cases, two searches from different seeds, one twice as wide and neither with exchanges of atoms, gave main values within 0.05 eV in 25. For a vacancy and an interstitial in SiC they differed by 0.6 and 0.7 eV (19 and 66%). In 6 cases the energy at some charge differed by over 0.1 eV, so the other charges and the levels are less sure. On 67 bindings in 14 semiconductors, r²SCAN in VASP differed by 0.024 eV (2%) on average, and at most by 0.18 eV (43%), for Cu in InP. That leaves out five in which VASP ended in another spin state, and those in which it gave no value. In 58 tests of r²SCAN, PBEsol and RPBE on small cells, these settings gave forces within 0.5% of those at 600 eV with the default cores.", "doubts": ["A charged defect's binding here includes the electrostatic potential of a charged line, which depends on the distance to the other core, and in a real crystal on its screening."], "charge": {"at_the_core": -1, "in_the_perfect_crystal": -1}, "binding_energy_eV": {"r²SCAN": 0.38, "HSE06": 0.43, "dielectric-dependent r²SCAN hybrid": 0.42}, "agreement": "All find attraction. They span 0.05 eV, or 12% of their mean size.", "by_charge": {"+3": {"r²SCAN at the core": "leaves holes in a band", "r²SCAN in the perfect crystal": "not calculated"}, "+1": {"r²SCAN at the core": "4 In at 2.09–2.25 Å, 0.0 μB", "r²SCAN in the perfect crystal": "leaves holes in a band"}, "0": {"r²SCAN at the core": "leaves holes in a band", "r²SCAN in the perfect crystal": "leaves holes in a band"}, "−1": {"r²SCAN at the core": "4 In at 2.17–2.22 Å, 0.0 μB", "r²SCAN in the perfect crystal": "4 In at 2.22 Å, 0.0 μB", "binding_eV": {"r²SCAN": 0.38, "HSE06": 0.43}}}, "charge_levels": {"about": "Transitions between the charges that count, in eV above the perfect crystal's valence edge, so with no shallow, hydrogen-like ones. HSE06 has only the charges that r²SCAN makes stable in or near its gap, at the core or in the crystal. The core's are given only within the window in which the clean core stays neutral, as judged by the clean array's bands and by opening or forming a bond to trap two carriers, with like trials of one.", "r²SCAN": {"crystal's_gap": 1.03, "in_the_perfect_crystal": "none found", "window": [0.22, 0.89], "at_the_core": "none found", "binding_eV_with_the_Fermi_level_at_the_window's_ends": [0.38, 0.38]}, "HSE06": {"crystal's_gap": 1.36, "in_the_perfect_crystal": "none found", "window": [0.24, 1.2], "at_the_core": {"+1/−1": 0.33}, "binding_eV_with_the_Fermi_level_at_the_window's_ends": [0.62, 0.43]}}, "by_place": {"about": "r²SCAN's binding at each unlike place that it relaxed, with the charge −1 there and in the perfect crystal.", "columns": ["x from the core's middle (Å)", "y", "the clean site's volume (% over the crystal's)", "nearest atoms", "binding (eV)"], "rows": [[-0.3, 3.5, -4.7, "4 In at 2.17–2.22 Å", 0.38], [-2.1, -0.1, 0.7, "4 In at 2.15–2.26 Å", 0.26], [-3.8, 3.3, -1.8, "4 In at 2.19–2.22 Å", 0.23], [3.1, 3.4, -4.0, "4 In at 2.18–2.21 Å", 0.23], [-10.0, 10.1, -0.1, "4 In at 2.22 Å", 0.04, "between the dislocations"], [0.1, -3.4, 14.2, "4 In at 2.25–2.34 Å", -0.49]]}, "structures_in_r²SCAN": {"about": "Of the main states. Atoms are given in Å from the guest, with z along the line, and at the core y normal to {111}. The crystal's nearest neighbours are 2.56 Å apart. A Löwdin charge depends on its basis, and suits only a comparison of the two places.", "clean_core": {"period_ang": 4.18, "in_8.35_ang_of_line": {"rings_of_3_4_5_or_7_atoms": {"5": 2, "7": 6}, "atoms_without_their_four_usual_neighbours": {"In bonded to 1 In and 2 P": 2, "In bonded to 1 In and 3 P": 2}}, "shortest_and_longest_bonds_ang": {"In–P": [2.48, 2.73], "In–In": [2.75, 2.75]}, "least_and_greatest_bond_angle_deg": [92, 144]}, "at_the_core": {"ang_from_the_core's_middle": 3.5, "side": "the extra half-plane's (compressed)", "clean_site's_Voronoi_volume_percent_over_the_crystal's": -4.7, "clean_site's_neighbours": {"In": 4}, "electron's_potential_energy_at_the_clean_site_over_the_far_atoms'_eV": 0.09, "nearest_atoms": "4 In at 2.17–2.22 Å", "ang_off_its_site": 0.12, "host_atoms_that_moved_over_0.3_bonds": 0, "Lowdin_charge_e": -0.85, "moment_added_to_the_cell_muB": 0.0, "charge_correction_eV": 0.05, "atoms": ["C 0.00 0.00 0.00", "In 0.24 -2.07 0.62", "In -1.04 0.66 -1.81", "In 2.06 0.74 -0.13", "In -1.07 0.73 1.80", "P 3.39 -0.12 1.85", "P -3.41 -0.26 -1.83", "P -1.24 3.20 -2.04", "P 2.30 3.26 -0.13", "P 3.36 -0.10 -2.23", "P -1.74 -3.62 0.53", "P -1.24 3.24 2.09", "P -0.06 -0.07 4.06", "P -3.39 -0.23 2.29", "In 2.75 -2.59 1.65", "In 0.29 -2.42 -3.33", "P -0.06 -0.06 -4.14", "In -3.06 -2.78 -1.56"]}, "in_the_perfect_crystal": {"nearest_atoms": "4 In at 2.22 Å", "ang_off_its_site": 0.0, "host_atoms_that_moved_over_0.3_bonds": 0, "Lowdin_charge_e": -0.84, "moment_added_to_the_cell_muB": 0.0, "charge_correction_eV": 0.05, "atoms": ["C 0.00 0.00 0.00", "In 2.09 0.74 0.00", "In 0.00 -2.22 0.00", "In -1.04 0.74 -1.82", "In -1.05 0.74 1.82", "P 1.18 -3.35 2.04", "P -2.35 -3.35 0.00", "P -3.54 0.01 -2.06", "P 1.18 -3.35 -2.04", "P -3.54 0.01 2.06", "P 3.55 0.01 2.04", "P 2.38 3.33 0.00", "P -1.19 3.33 2.06", "P 3.55 0.01 -2.04", "P -1.19 3.33 -2.06", "P -0.02 0.01 4.10", "P -0.02 0.01 -4.11"]}}, "run_times": ["r²SCAN relaxation of the host alone in the dipole's cell, with a search for lower electronic states, in our DFT code (576 atoms): 53 s on one H200.", "a search of a defect's sites and shapes, with the learned potential PET-MAD, 2 runs (576 atoms): 178 to 222 s each on 16 vCPUs (AMD EPYC, Intel Xeon).", "r²SCAN relaxation of the defect in the dipole's cell, with a search for lower electronic states, in our DFT code, 22 runs (576 atoms): 49 to 541 s each on one H100.", "relaxations with a learned potential, and not DFT, 7 runs (576 atoms): 2 to 9 s each on one shared H100.", "r²SCAN relaxation of the host after the guest has left, in the dipole's cell, with a search for lower electronic states, in our DFT code, 3 runs (576 atoms): 57 to 67 s each on one H100.", "HSE06 single point of the defect in the dipole's cell, with a search for lower electronic states, in our DFT code, 3 runs (576 atoms): 122 to 125 s each on one H100.", "HSE06 single point of the host alone in the dipole's cell, with a search for lower electronic states, in our DFT code (576 atoms): 116 s on one H100.", "r²SCAN relaxation of carriers that the clean core traps, in the dipole's cell, with a search for lower electronic states, in our DFT code, 6 runs (576 atoms): 145 to 476 s each on one H100.", "HSE06 single point of carriers that the clean core traps, in the dipole's cell, with a search for lower electronic states, in our DFT code, 3 runs (576 atoms): 125 to 128 s each on one H100.", "dielectric-dependent r²SCAN hybrid single point of the defect in the dipole's cell, with a search for lower electronic states, in our DFT code (576 atoms): 161 s on one H100.", "dielectric-dependent r²SCAN hybrid single point of the host alone in the dipole's cell, with a search for lower electronic states, in our DFT code (576 atoms): 153 s on one H100.", "r²SCAN relaxation of the host alone in the perfect supercell, with a search for lower electronic states, in our DFT code (576 atoms): 46 s on one H100.", "r²SCAN relaxation of the defect in the perfect supercell, with a search for lower electronic states, in our DFT code, 3 runs (576 atoms): 51 to 104 s each on one H100.", "HSE06 single point of the defect in the perfect supercell, with a search for lower electronic states, in our DFT code (576 atoms): 135 s on one H100.", "HSE06 single point of the host alone in the perfect supercell, with a search for lower electronic states, in our DFT code (576 atoms): 111 s on one H200.", "dielectric-dependent r²SCAN hybrid single point of the defect in the perfect supercell, with a search for lower electronic states, in our DFT code (576 atoms): 164 s on one H100.", "dielectric-dependent r²SCAN hybrid single point of the host alone in the perfect supercell, with a search for lower electronic states, in our DFT code (576 atoms): 148 s on one H200."]}